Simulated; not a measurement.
{"formula": "Tl2Cu2ZrS4", "space_group": "C2/m", "property": "effective masses", "method": {"name": "r²SCAN without spin–orbit coupling or phonons, as the bare bands' conductivity masses, averaged over each edge's carriers at 300 K", "program": "The DFT code and BoltzTraP2 26.3.1"}, "notes": ["A carrier's mass is the harmonic mean over directions.", "The distance to the next band is the least at one k-point, among the states within 0.1 eV of the edge.", "The remaining notes are on the crystal's structure and ground state.", "r²SCAN puts Cu's and Ag's filled d levels too high, so such a compound's gap is typically 0.6 to 1.1 eV too narrow, and can close."], "caution": "Some of these results are doubtful; see the notes after them.", "structure": {"cell": {"a": 13.857, "b": 3.781, "c": 7.697, "beta": 108.62}, "sites": [["Tl", "4i", 0.1405, 0, 0.5709], ["Cu", "4i", 0.3203, 0, 0.0151], ["Zr", "2a", 0, 0, 0], ["S", "4i", 0.195, 0, 0.1719], ["S", "4i", 0.4817, 0, 0.2199]], "relaxed_in": "r²SCAN", "starting_structure": "a calculated one from the Alexandria database"}, "values": {"electron_mass_mₑ": 0.6, "electron_masses_by_direction_mₑ": {"along b": 0.34, "at 21° from c": 0.59, "at 7° from [101]": 3.2}, "electron_density_of_states_mass_mₑ": 0.72, "effective_density_of_conduction_states_at_300_K_per_cm3": 1.5e+19, "conduction_bottom_at": "Γ", "distance_to_the_next_conduction_band_eV": 0.93, "hole_mass_mₑ": 1.1, "hole_masses_by_direction_mₑ": {"along b": 0.48, "along a": 1.6, "normal to the ab plane": 50}, "hole_density_of_states_mass_mₑ": 2.3, "effective_density_of_valence_states_at_300_K_per_cm3": 8.7e+19, "valence_top_at": "Γ", "distance_to_the_next_valence_band_eV": 0.25}, "ground_state": {"method": "r²SCAN", "program": "dft", "energy_above_hull_meV_per_atom": 3, "magnetic_order": "none"}, "notes_on_the_results": {"notes": ["The gap of these bands, 0.43 eV, is well under HSE06's with spin–orbit coupling, 1.05, so their edges may be other states than the real ones, or have other shapes."], "on_the_method": {"known_error": "These bands' gap is far from HSE06's, which our tests don't cover, and a light band's mass can then be off by a factor of two or more."}}, "run_times": {"this_property": ["r²SCAN single point with band energies (9 atoms, 135 k-points, bands at 86 k-points): 26 s on 4 vCPUs (Intel Xeon).", "r²SCAN single point with band energies, 4 runs (9 atoms, 135 k-points): from 11 s to 14 s (both of those: bands at 320 k-points) on 16 vCPUs (Intel Xeon), summing to 51 s.", "BoltzTraP2, band interpolation and Boltzmann transport (9 atoms, 4 bands, 596 irreducible k-points): 5 s on 4 vCPUs (AMD EPYC).", "Together these used 16 vCPU-minutes."]}}